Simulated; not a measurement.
{"formula": "EuNi2Cu3", "space_group": "P6/mmm", "property": "plasma frequency and Fermi velocity", "method": {"name": "r²SCAN", "program": "The DFT code and BoltzTraP2 26.3.1", "known_error": "In our tests on 28 metals, its plasma frequencies missed the measured ones by 13% in the median and were mostly too high, most of all in the magnets Fe and FeSn, at 1.7 and 2.6 times the measured."}, "notes": ["BoltzTraP2 interpolated the bands from 189 irreducible k-points. The sums over the Fermi surface are at 300 K, without spin–orbit coupling. The plasma frequency is Drude's, unscreened. All electrons are taken to have one mean free path λ, which isn't calculated. Correlations that make electrons heavier are left out.", "These are the figures of the magnetic order that is given, and can change much with that order.", "The remaining notes are on the crystal's structure and ground state.", "r²SCAN puts Eu's filled 4f levels too high, which narrows the gap of a compound of divalent Eu or closes it, and its volume can be 5% too small. It also binds trivalent Eu too weakly, by about 0.6 eV for each Eu atom beyond its usual error, in our test against measurement.", "r²SCAN can choose the wrong magnetic order in a metal."], "caution": "The crystal's structure or ground state is in some doubt; see the notes after the results.", "values": {"plasma_frequency_eV": 4.1, "rms_fermi_velocity_1e5_m_per_s": 3.02, "resistivity_times_mean_free_path_1e-16_ohm_m2": 12.0, "lowest_plasma_frequency_eV": 3.83, "highest_plasma_frequency_eV": 4.23, "resistivity_times_mean_free_path_along_best_axis_1e-16_ohm_m2": 11.2, "resistivity_times_mean_free_path_along_worst_axis_1e-16_ohm_m2": 14.1, "spin_polarisation_of_current_percent": -31}, "structure": {"cell": {"a": 4.996, "c": 3.985}, "sites": [["Eu", "1a", 0, 0, 0], ["Ni", "2c", "1/3", "2/3", 0], ["Cu", "3g", 0.5, 0, 0.5]], "relaxed_in": "r²SCAN", "starting_structure": "a calculated one from the Open Quantum Materials Database"}, "ground_state": {"method": "r²SCAN", "program": "dft", "energy_above_hull_meV_per_atom": 26, "magnetic_order": "ferromagnetic"}, "notes_on_the_results": {"notes": ["The plasma frequency is 4.23 eV in the ab plane and 3.83 along c, with a root mean square of 4.10.", "The resistivity times λ is 11.2 × 10⁻¹⁶ Ω m² in the ab plane and 14.1 along c, with a harmonic mean of 12.0.", "The mean plasma frequency is 2.41 eV for the majority spin and 3.31 eV for the minority spin, which add in squares. In these sums the two spins have 0.85 and 0.16 states per eV and atom, with root-mean-square velocities of 1.94 and 6.08 × 10⁵ m/s. With one relaxation time, the current's spin polarisation is 31%, in favour of the minority spin.", "The remaining notes are on the crystal's structure and ground state.", "Another structure of this formula, one built by analogy with a form of LaCu₃Al₂, in space group Cmmm, lies 22 meV per atom below the crystal."]}, "run_times": {"this_property": ["r²SCAN single point with band energies (6 atoms, 1,400 k-points, bands at 98 k-points, spin-polarised): 55 s on 4 vCPUs (Intel Xeon).", "r²SCAN single point with band energies, 2 runs (6 atoms, 1,400 k-points, spin-polarised): 20 s (bands at 189 k-points) and 24 s (bands at 320 k-points) on 16 vCPUs (Intel Xeon).", "BoltzTraP2, band interpolation and Boltzmann transport, 2 runs (6 atoms): 17 s (17 bands, 98 irreducible k-points) and 20 s (18 bands, 189 irreducible k-points) on 4 vCPUs (AMD EPYC).", "Together these used 18 vCPU-minutes."]}}